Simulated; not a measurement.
{"formula": "Rb2MgPaSe4", "space_group": "P2/m", "property": "Bader charges", "method": {"name": "r²SCAN+rVV10, with Bader's analysis of the density", "program": "our DFT code", "known_error": "In our tests on over 100 crystals, our DFT code's and VASP's mean charges of an element differed by 0.01 e in the median, and by about 0.3 e at most, in perchlorates, where our DFT code's match a calculation with all the electrons."}, "notes": ["Sites are numbered by element in the order of the structure's list, and are given only where an element's atoms differ by 0.05 e or more.", "A Bader charge is not an oxidation state: in a salt it's usually smaller, and in an alloy it also counts how the atoms share the space.", "Our own script averages the atoms' charges, and gives any maximum of the density on a bond between two like atoms of a non-metal or metalloid to those atoms.", "The values leave out spin–orbit coupling.", "The remaining notes are on the crystal's structure and ground state.", "Few compounds of Pa have been made, so a missing competing phase is likelier than usual.", "A partly filled 5f shell has several states in r²SCAN, and a calculation can end in one that is up to 0.1 eV per atom above the lowest, with another gap and another ranking of the magnetic orders.", "r²SCAN puts the filled 5f levels of protactinium too high and the empty ones too low, so the real gap may be much wider than r²SCAN's.", "With spin–orbit coupling a gap in r²SCAN+rVV10 is usually too narrow, so it needn't be nearer the real one than the gap without.", "r²SCAN+rVV10 can choose the wrong magnetic order, or give one to a crystal that really has none."], "caution": "The crystal's structure or ground state is in some doubt; see the notes after the results.", "values": {"mean_charges_e": {"Rb": 0.78, "Mg": 1.69, "Pa": 2.12, "Se": -1.34}, "charges_of_unlike_sites_e": {"Se1": -1.39, "Se2": -1.3}, "mean_basin_volumes_Å3": {"Rb": 28.1, "Mg": 6.7, "Pa": 21.5, "Se": 38.3}}, "structure": {"cell": {"a": 7.122, "b": 4.227, "c": 8.269, "beta": 107.45}, "sites": [["Rb", "1a", 0, 0, 0], ["Rb", "1e", 0.5, 0.5, 0], ["Mg", "1f", 0, 0.5, 0.5], ["Pa", "1g", 0.5, 0, 0.5], ["Se", "2m", 0.2262, 0, 0.6892], ["Se", "2n", 0.2637, 0.5, 0.3008]], "relaxed_in": "r²SCAN+rVV10", "starting_structure": "a calculated one from the Alexandria database"}, "ground_state": {"method": "r²SCAN+rVV10", "program": "our DFT code", "energy_above_hull_meV_per_atom": 25, "magnetic_order": "antiferromagnetic"}, "notes_on_the_results": {"notes": ["The remaining notes are on the crystal's structure and ground state.", "The ground state's moments on protactinium are the spins alone, without the orbital moments that spin–orbit coupling brings. The real moments on protactinium, and their order, may be quite different, or they may vanish.", "The ground state's band edges weren't searched for again with spin–orbit coupling, so its gap with that may be too wide."]}, "run_times": {"this_property": ["Our DFT code, r²SCAN+rVV10 single point with Bader charges (32 atoms, 48 k-points, spin-polarised): 5.3 min on 16 vCPUs (Intel Xeon)."]}}